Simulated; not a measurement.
{"formula": "AgZnPS4", "space_group": "Pna2_1", "property": "point defect", "of": {"defect": "interstitial H"}, "method": {"name": "DD-RSH-CAM supercell at one k-point, with the atoms held where r²SCAN left them after a search in PBEsol, and corrected for its size", "program": "VASP 6.6.1, with our DFT code for the band gap and the permittivities, and pydefect 0.10.1 for the correction", "known_error": "Hydrogen's levels were 0.13 eV from measured ones on average in eight semiconductors, though in wide gaps it came out deep where a shallow state is also seen."}, "notes": ["Charges from +1 to −3 were calculated, in a supercell of 56 atoms whose images lie 9.8 Å apart. There, at one mean-value k-point, away from Γ, VASP relaxed 18 defect structures with PBEsol, and then, with r²SCAN, the best at each charge that the defect held. A relaxation stops, often at its first step in the second functional, once it is predicted to gain under 4 meV more in the first or 8 meV in the second, and that gain is counted. One that runs out of steps may have up to 50 meV left. The size correction (after Kumagai and Oba) uses a static permittivity of 8.4 to 8.7 by axis.", "The study in r²SCAN has these doubts. A charge more negative than −1 would be unusual for this defect, and isn't counted. Its last electrons may be trapped on the host's atoms beside it. Whether a charge more negative than −1 is stable isn't known, since that turns on an energy that this method can't give. The hybrid ran only on its structures, so a level beside a charge of −3 isn't settled here either.", "Only its likeliest places were calculated, so a lower one may have been missed. Only the nearest neighbours are listed, so longer bonds may be left out.", "The remaining notes are on the crystal's structure and ground state.", "r²SCAN puts Cu's and Ag's filled d levels too high, so such a compound's gap is typically 0.6 to 1.1 eV too narrow, and can close."], "caution": "Some of these results are doubtful; see the notes after them.", "values": {"host_band_gap_eV": 3.92, "stable_charges": [1, -1], "further_charges_may_be_stable": true, "transition_levels": [{"charges": "+1/-1", "above_valence_band_eV": 2.35, "below_conduction_band_eV": 1.58}]}, "structure": {"cell": {"a": 12.589, "b": 7.609, "c": 6.117}, "sites": [["Ag", "4a", 0.0731, 0.2195, 0], ["Zn", "4a", 0.1589, 0.4846, 0.4966], ["P", "4a", 0.0952, 0.7314, 0.9945], ["S", "4a", 0.0624, 0.2326, 0.4133], ["S", "4a", 0.113, 0.7482, 0.3295], ["S", "4a", 0.168, 0.9465, 0.8549], ["S", "4a", 0.1696, 0.5099, 0.881]], "relaxed_in": "r²SCAN", "starting_structure": "a measured one from the Crystallography Open Database"}, "ground_state": {"method": "r²SCAN", "program": "our DFT code", "energy_above_hull_meV_per_atom": 0, "magnetic_order": "none"}, "notes_on_the_results": {"notes": ["VASP then ran DD-RSH-CAM on five of the defect's structures and on the perfect cell, with the atoms held. Those are the states that were stable in r²SCAN or might become so, and the hybrid hasn't tested any other charge. The valence-band top is the perfect cell's highest level, moved by r²SCAN's step from its k-point to the true top, and the gap of 3.9 eV is DD-RSH-CAM's by our DFT code. DD-RSH-CAM's share of exact exchange falls from 100% at short range to 17% at long range, which is the inverse of the crystal's electronic permittivity, and is half way between at 0.4 Å.", "As the Fermi level rises through the gap, the defect's charge seems to go from +1 to −1, then −3. (+1/−1) lies 2.35 eV above the valence-band top and 1.58 eV below the conduction-band bottom. It takes more than one electron at once (negative U), and there the charge 0 lies 0.37 eV higher. (−1/−3) isn't settled, and came out 3.58 eV above the valence-band top and 0.35 eV below the conduction-band bottom. It takes more than one electron at once (negative U), and there the charge −2 lies 0.26 eV higher.", "Counting from the valence-band top, the study from r²SCAN's energies, in HSE06's gap of 3.4 eV, has (+1/−1) at 1.83 eV; (−1/−3) at 3.00 eV. That puts (+1/−1) 1.56 eV and (−1/−3) 0.39 eV below HSE06's conduction-band bottom. Not all of that study's levels are settled.", "At a charge of +1, it has 1 S at 1.36 Å. At a charge of −1, it has 1 P at 1.41 Å. At a charge of −3, it has 1 P at 1.41 Å."]}, "run_times": {"this_property": ["Our DFT code, r²SCAN DFPT permittivity and Born charges with their ground state (28 atoms, 36 k-points, further k-points of its own for the field's response): 1.7 min on 16 vCPUs (AMD EPYC).", "Our DFT code, RPA@r²SCAN dielectric matrix at one q-point with its ground state (28 atoms, 2 k-points, 2,444 empty bands, 100 eV screening cutoff): 2.7 min on 16 vCPUs (AMD EPYC).", "Our DFT code, DD-RSH-CAM single point (28 atoms, 18 k-points): 2.0 min on 32 vCPUs (AMD EPYC).", "Our DFT code, DD-RSH-CAM's screened stand-in single point with band energies (28 atoms, 18 k-points, bands at 5 k-points): 3.9 min on 32 vCPUs (AMD EPYC).", "Our DFT code, r²SCAN single point (28 atoms, 18 k-points): 26 s on 4 vCPUs (AMD EPYC).", "Our DFT code, HSE06 single point with band energies (28 atoms, 18 k-points, bands at 5 k-points): 3.5 min on 32 vCPUs (AMD EPYC).", "Our DFT code, r²SCAN single point with band energies (28 atoms, 32 k-points, bands at 4 k-points): 37 s on 4 vCPUs (AMD EPYC).", "Our DFT code, r²SCAN DFPT Γ-point phonons, permittivity and Born charges with their ground state (28 atoms, 36 k-points, further k-points of its own for the field's response): 5.1 min on 16 vCPUs (AMD EPYC).", "pydefect, finite-size charge corrections, 24 runs: 2 to 3 s each on 4 vCPUs, summing to 54 s.", "Its runs, timed or not, include those on the perfect crystal, and the semilocal search for the defect's structures."]}}